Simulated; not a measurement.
{"formula": "Ag6MnGeS8", "space_group": "F-43m", "property": "phonon spectrum", "method": {"name": "harmonic phonons by finite displacements in r²SCAN", "program": "The DFT code for the forces and phonopy 4.13 for the interpolation, with our own scripts for the force constants and sums", "known_error": "In our tests on crystals that r²SCAN makes magnetic metals, the highest optical frequency at Γ, without any longitudinal shift, was typically 4% from the measured one and at worst 19% (12 crystals), but it gave a stable ferromagnet (hcp Co) a large imaginary mode in two programs."}, "notes": ["The force constants are from frozen waves at 3 distinct wavevectors, on a superlattice that is at least 15 Å across. The softest waves were calculated again with more k-points.", "The electrons are smeared by 0.15 eV, which weakens any anomaly that comes from the Fermi surface.", "The sums over the modes are given whether or not the crystal survives to each temperature, and leave out anharmonicity, thermal expansion, the electrons' part and the spins' part.", "The k-points can move a metal's low modes far: in our tests a denser mesh raised one by half in one metal, and made a large imaginary one real in another.", "An instability that the Fermi surface causes between the calculated wavevectors could be missed, as could a weak one to a uniform strain.", "The Debye temperature is that of a Debye spectrum with the same mean frequency, and can lie far from the usual one, which rests on the sound waves.", "The dispersion's lines are in the reciprocal axes of the conventional cell, and run from Γ up to the wave that doubles the primitive cell. A point with * is interpolated, which is least sure for the lowest branches, and can make a real mode imaginary.", "The remaining notes are on the crystal's structure and ground state.", "Without a U, r²SCAN can turn an insulating sulfide or selenide with moments into a metal, as r²SCAN did GaV₄S₈ in our tests, though most such metals had no gap in HSE06 either.", "r²SCAN can give a metal moments that are too large, or that the real one lacks, and can choose the wrong order."], "structure": {"cell": {"a": 11.213}, "sites": [["Ag", "24f", 0.2439, 0, 0], ["Mn", "4c", 0.25, 0.25, 0.25], ["Ge", "4d", 0.75, 0.75, 0.75], ["S", "16e", 0.1386, 0.1386, 0.1386], ["S", "16e", 0.6352, 0.6352, 0.6352]], "relaxed_in": "r²SCAN", "starting_structure": "a calculated one, made by putting other elements into a structure from the Materials Project or the Crystallography Open Database and relaxing it with the learned potential PET-OMat"}, "values": {"has_imaginary_modes": false, "highest_frequency_cm-1": 392, "optical_frequencies_at_gamma_cm-1": [31, 31, 39, 39, 39, 46, 46, 46, 47, 47, 47, 52, 52, 52, 76, 135, 135, 135, 151, 151, 151, 204, 204, 209, 209, 209, 215, 215, 215, 235, 235, 235, 245, 253, 253, 258, 258, 258, 353, 356, 356, 356, 386, 386, 386], "frequencies_at_zone_boundary_cm-1": {"X": [23, 28, 28, 40, 41, 41, 42, 46, 46, 49, 52, 59, 68, 68, 74, 74, 94, 98, 125, 132, 132, 135, 143, 143, 187, 199, 208, 208, 213, 216, 216, 216, 226, 229, 232, 232, 235, 248, 252, 252, 262, 343, 358, 358, 378, 384, 384, 391], "L": [27, 27, 28, 28, 41, 41, 42, 43, 43, 47, 48, 53, 63, 63, 68, 68, 92, 94, 128, 133, 133, 136, 146, 146, 199, 199, 202, 202, 205, 221, 221, 222, 224, 226, 229, 229, 243, 252, 252, 257, 257, 344, 358, 358, 373, 383, 383, 391]}, "dispersion_cm-1": {"(ζ, 0, 0)": {"ζ = 0": [0, 0, 0, 31, 31, 39, 39, 39, 46, 46, 46, 47, 47, 47, 51, 51, 51, 76, 135, 135, 135, 151, 151, 151, 204, 204, 209, 209, 209, 215, 215, 215, 235, 235, 235, 245, 253, 253, 258, 258, 258, 353, 356, 356, 356, 386, 386, 386], "ζ = 1/2*": [21, 21, 26, 32, 41, 41, 43, 45, 45, 45, 51, 53, 58, 58, 64, 64, 64, 86, 132, 133, 133, 145, 147, 147, 193, 208, 209, 209, 212, 215, 215, 221, 223, 228, 233, 233, 246, 255, 255, 255, 259, 345, 357, 357, 370, 384, 384, 389], "ζ = 1": [23, 28, 28, 40, 41, 41, 42, 46, 46, 49, 52, 59, 68, 68, 74, 74, 94, 98, 125, 132, 132, 135, 143, 143, 187, 199, 208, 208, 213, 216, 216, 216, 226, 229, 232, 232, 235, 248, 252, 252, 262, 343, 358, 358, 378, 384, 384, 391]}, "(ζ, ζ, 0)": {"ζ = 0": [0, 0, 0, 31, 31, 39, 39, 39, 46, 46, 46, 47, 47, 47, 51, 51, 51, 76, 135, 135, 135, 151, 151, 151, 204, 204, 209, 209, 209, 215, 215, 215, 235, 235, 235, 245, 253, 253, 258, 258, 258, 353, 356, 356, 356, 386, 386, 386], "ζ = 1/2*": [24, 27, 27, 30, 38, 40, 41, 46, 49, 52, 55, 57, 59, 61, 65, 69, 83, 93, 130, 132, 133, 140, 144, 147, 195, 200, 204, 205, 213, 215, 218, 221, 222, 227, 229, 232, 247, 250, 251, 256, 258, 344, 358, 358, 373, 383, 383, 391], "ζ = 1": [23, 28, 28, 40, 41, 41, 42, 46, 46, 49, 52, 59, 68, 68, 74, 74, 94, 98, 125, 132, 132, 135, 143, 143, 187, 199, 208, 208, 213, 216, 216, 216, 226, 229, 232, 232, 235, 248, 252, 252, 262, 343, 358, 358, 378, 384, 384, 391]}, "(ζ, ζ, ζ)": {"ζ = 0": [0, 0, 0, 31, 31, 39, 39, 39, 46, 46, 46, 47, 47, 47, 51, 51, 51, 76, 135, 135, 135, 151, 151, 151, 204, 204, 209, 209, 209, 215, 215, 215, 235, 235, 235, 245, 253, 253, 258, 258, 258, 353, 356, 356, 356, 386, 386, 386], "ζ = 1/4*": [18, 18, 29, 29, 39, 40, 42, 42, 44, 44, 47, 53, 55, 55, 60, 60, 65, 85, 133, 134, 134, 145, 149, 149, 200, 200, 207, 207, 213, 217, 219, 219, 226, 231, 231, 232, 253, 253, 253, 257, 257, 346, 357, 357, 367, 384, 384, 388], "ζ = 1/2": [27, 27, 28, 28, 41, 41, 42, 43, 43, 47, 48, 53, 63, 63, 68, 68, 92, 94, 128, 133, 133, 136, 146, 146, 199, 199, 202, 202, 205, 221, 221, 222, 224, 226, 229, 229, 243, 252, 252, 257, 257, 344, 358, 358, 373, 383, 383, 391]}}, "density_of_states": {"bin_width_cm-1": 20, "percent_of_modes": [0, 10, 16, 7, 4, 0, 8, 5, 0, 4, 12, 10, 10, 0, 0, 0, 0, 6, 2, 6]}, "mean_frequency_cm-1": 170, "mean_frequency_by_element_cm-1": {"Ag": 75, "Mn": 229, "Ge": 195, "S": 232}, "debye_temperature_of_the_mean_frequency_K": 327, "widest_gap_cm-1": 81, "branch_groups": [{"branches": 18, "range_cm-1": [0, 98], "kinetic_energy_percent": {"Ag": 81, "S": 13}}, {"branches": 6, "range_cm-1": [125, 151], "kinetic_energy_percent": {"Ag": 31, "S": 27, "Ge": 22, "Mn": 20}}, {"branches": 17, "range_cm-1": [187, 262], "kinetic_energy_percent": {"S": 90}}, {"branches": 7, "range_cm-1": [343, 392], "kinetic_energy_percent": {"S": 69, "Mn": 18, "Ge": 13}}], "zero_point_energy_meV_per_atom": 31.7, "vibrational_free_energy_meV_per_atom": {"50 K": 30, "100 K": 24, "200 K": 0, "298 K": -35, "600 K": -183, "1000 K": -439}, "vibrational_entropy_J_per_K_mol_atoms": {"50 K": 7.8, "100 K": 16.3, "200 K": 29.3, "298 K": 38.2, "600 K": 54.9, "1000 K": 67.5}, "isochoric_heat_capacity_J_per_K_mol_atoms": {"50 K": 9.3, "100 K": 15.6, "200 K": 21.3, "298 K": 23.1, "600 K": 24.5, "1000 K": 24.8}, "isochoric_specific_heat_at_298_K_J_per_g_K": 0.359, "mean_on_site_force_constant_N_per_m": {"Ag": 55, "Mn": 229, "Ge": 223, "S": 116}, "rms_displacement_along_one_axis_at_298_K_Å": {"Ag": 0.185, "Mn": 0.127, "Ge": 0.112, "S": 0.141}, "rms_displacement_along_one_axis_at_0_K_Å": {"Ag": 0.056, "Mn": 0.049, "Ge": 0.044, "S": 0.057}}, "ground_state": {"method": "r²SCAN", "program": "dft", "energy_above_hull_meV_per_atom": 82, "magnetic_order": "ferromagnetic"}, "notes_on_the_results": {"notes": ["The zone's boundary is listed only where a wave doubles the cell. The softest mode there has 88% of its kinetic energy on Ag and 12% on S, and moves the atoms mostly across the wavevector. Ag moves furthest.", "The forces are those of its calculated ferromagnetic order at 0 K."]}, "run_times": {"this_property": ["r²SCAN single point (16 atoms, 128 k-points, spin-polarised): 47 s on 4 vCPUs (AMD EPYC).", "r²SCAN single point, 47 runs (spin-polarised): from 38 s (16 atoms, 128 k-points) to 7.6 min (32 atoms, 256 k-points) on 16 vCPUs (AMD EPYC), summing to 2.9 h.", "phonopy, phonon spectrum and thermal properties from given force constants (16 atoms): 2 s on 4 vCPUs (Intel Xeon).", "phonopy, phonon density of states from given force constants (16 atoms): 1 s on 4 vCPUs (Intel Xeon).", "phonopy, phonon dispersion from given force constants (16 atoms): 1 s on 4 vCPUs (Intel Xeon).", "Together these used 47 vCPU-hours."]}}